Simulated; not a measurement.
{"formula": "BiPaO4", "space_group": "I4_1/amd", "property": "band gap", "method": {"name": "HSE06, without phonons or spin–orbit coupling, but for the values that name the coupling", "program": "dft", "known_error": "In our three tests on gaps that end in an empty f level, HSE06 without spin–orbit coupling lay 0 to 1.1 eV above the measured optical gap."}, "notes": ["HSE06's band edges were sought on its k-mesh, at points where the ground state's bands lie at or near their edges, and where its own levels pointed to a narrower gap. So a place that symmetry doesn't fix is usually taken from those bands, and is only rough.", "The change that spin–orbit coupling makes to the gap is from HSE06 made self-consistent with it.", "Coordinates of k are in the reciprocal axes of the conventional cell.", "The remaining notes are on the crystal's structure and ground state.", "Few compounds of Pa have been made, so a missing competing phase is likelier than usual."], "caution": "The crystal's structure or ground state is in some doubt; see the notes after the results.", "structure": {"origin_choice": 2, "cell": {"a": 5.496, "c": 10.854}, "sites": [["Bi", "4a", 0, 0.75, 0.125], ["Pa", "4b", 0, 0.25, 0.375], ["O", "16f", 0.2696, 0, 0]], "relaxed_in": "r²SCAN", "starting_structure": "a guess, made by putting other elements into another crystal's structure, and relaxing or resizing it with learned potentials"}, "values": {"band_gap_eV": 3.45, "gap_type": "indirect", "valence_top_at": "zone-boundary point k = (0.5, 0.5, 0.5)", "conduction_bottom_at": "zone-boundary point k = (0.5, 0, 0.5)", "least_direct_gap_eV": 3.7, "least_direct_gap_at": "near k = (0.5, 0.43, 0.46)", "band_gap_with_spin_orbit_eV": 3.32, "least_direct_gap_with_spin_orbit_eV": 3.46}, "ground_state": {"method": "r²SCAN", "program": "dft", "energy_above_hull_meV_per_atom": 17, "band_gap_eV": 2.44, "band_gap_with_spin_orbit_eV": 2.3, "magnetic_order": "none"}, "notes_on_the_results": {"notes": ["The remaining notes are on the crystal's structure and ground state.", "The crystal lies 17 meV per atom above another structure of this formula, one from our own calculations in space group R-3m."]}, "run_times": {"this_property": ["HSE06 single point with band energies, 2 runs (12 atoms): 36 s (3×3×3 k-mesh, bands at 3 k-points) and 42 s (75 k-points, bands at 5 k-points) on 16 vCPUs.", "HSE06+SOC single point with band energies (12 atoms, 3×3×3 k-mesh, bands at 3 k-points): 85 s on 16 vCPUs (AMD EPYC).", "Together these used 43 vCPU-minutes."]}}